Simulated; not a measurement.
{"formula": "Ba2Zn3F10", "space_group": "C2/m", "property": "phonon spectrum", "method": {"name": "harmonic phonons by finite displacements in r²SCAN", "program": "Our DFT code for the forces and phonopy 4.13 for the interpolation, with our own scripts for the force constants and sums", "known_error": "In our tests of r²SCAN, 11 of 136 crystals with a measured structure had an imaginary mode, and in 7 crystals whose lowest mode was at 20i to 73i cm⁻¹, VASP's lay within 9 cm⁻¹ of it."}, "notes": ["The force constants are from frozen waves at 6 distinct wavevectors, on a superlattice that is at least 11 Å across.", "The LO–TO splitting is from Born charges and ε∞ found by perturbation theory in our DFT code with r²SCAN.", "The optical frequencies at Γ are without the shift of the longitudinal modes.", "The zone's boundary is listed only where a wave doubles the cell.", "The dispersion's lines are in the reciprocal axes of the conventional cell, and run from Γ up to the wave that doubles the primitive cell. A point with * is interpolated, which is least sure for the lowest branches, and can make a real mode imaginary. At ζ = 0 the longitudinal modes have their shift for that direction.", "A negative frequency is an imaginary one.", "Wavevectors q are in the reciprocal axes of the conventional cell.", "The remaining notes are on the crystal's structure and ground state.", "The gap of a halide in r²SCAN is typically 25 to 35% too narrow, by our tests."], "caution": "Some of these results are doubtful; see the notes after them.", "values": {"has_imaginary_modes": true, "most_imaginary_frequency_cm-1": -38, "most_imaginary_at": "q = (1, 0, 0)", "highest_frequency_cm-1": 505, "optical_frequencies_at_gamma_cm-1": [-17, 61, 62, 64, 72, 72, 74, 75, 78, 78, 82, 87, 96, 105, 109, 109, 112, 118, 125, 126, 131, 135, 140, 140, 141, 142, 148, 149, 169, 170, 171, 173, 176, 178, 180, 180, 184, 192, 192, 192, 194, 197, 198, 199, 204, 205, 209, 219, 234, 237, 237, 244, 246, 254, 255, 257, 261, 268, 269, 283, 285, 290, 290, 295, 298, 322, 328, 339, 340, 349, 363, 366, 368, 374, 381, 388, 390, 404, 405, 407, 415, 443, 455, 461, 484, 493, 499], "highest_longitudinal_frequency_at_gamma_cm-1": 505, "frequencies_at_zone_boundary_cm-1": {"q = (1, 0, 0)": [-38, 43, 43, 45, 45, 48, 70, 73, 74, 79, 81, 84, 85, 90, 94, 96, 106, 109, 112, 112, 113, 114, 126, 130, 133, 138, 140, 143, 148, 150, 154, 157, 163, 163, 172, 176, 177, 179, 181, 183, 183, 187, 198, 198, 200, 203, 204, 207, 213, 224, 231, 237, 238, 242, 244, 252, 258, 260, 267, 269, 269, 270, 284, 287, 287, 293, 312, 320, 321, 321, 325, 337, 342, 354, 363, 372, 374, 382, 386, 389, 410, 422, 432, 435, 446, 463, 464, 491, 491, 498], "q = (0, 0, 1/2)": [14, 44, 50, 52, 56, 57, 60, 66, 66, 73, 76, 83, 88, 90, 91, 95, 98, 103, 109, 112, 113, 120, 124, 127, 131, 142, 145, 146, 147, 153, 156, 161, 161, 164, 170, 171, 177, 183, 184, 184, 186, 189, 192, 196, 197, 198, 208, 209, 216, 228, 234, 238, 239, 242, 248, 249, 250, 253, 261, 270, 271, 274, 281, 283, 295, 295, 297, 311, 321, 326, 328, 338, 363, 371, 372, 373, 376, 379, 387, 395, 397, 407, 409, 446, 455, 455, 470, 479, 494, 499], "q = (1, 0, 1/2)": [34, 35, 41, 53, 53, 58, 63, 66, 68, 68, 79, 84, 89, 89, 101, 102, 102, 103, 111, 112, 114, 121, 122, 125, 126, 138, 149, 150, 151, 152, 152, 155, 161, 166, 167, 169, 173, 174, 179, 183, 186, 189, 193, 193, 195, 203, 205, 211, 213, 226, 230, 235, 238, 239, 248, 258, 261, 262, 263, 267, 268, 279, 283, 285, 286, 304, 311, 312, 313, 320, 331, 337, 350, 361, 364, 371, 374, 375, 382, 385, 408, 414, 432, 444, 446, 458, 476, 482, 491, 499], "q = (1/2, 1/2, 1/2)": [43, 54, 61, 62, 63, 69, 71, 73, 75, 77, 78, 84, 88, 92, 97, 105, 109, 110, 116, 119, 120, 125, 128, 132, 133, 138, 140, 147, 150, 152, 154, 159, 161, 168, 169, 178, 180, 183, 187, 188, 191, 194, 194, 198, 202, 203, 205, 209, 211, 215, 216, 230, 232, 241, 247, 248, 255, 256, 261, 262, 265, 277, 282, 299, 302, 308, 313, 318, 325, 332, 334, 338, 340, 346, 364, 376, 377, 379, 388, 396, 397, 422, 426, 429, 457, 460, 470, 471, 488, 489], "q = (1/2, 1/2, 0)": [50, 51, 58, 63, 65, 65, 68, 72, 74, 77, 81, 86, 87, 94, 97, 100, 109, 111, 118, 119, 126, 127, 129, 130, 133, 137, 141, 146, 151, 154, 157, 159, 162, 164, 171, 180, 180, 180, 184, 188, 193, 194, 198, 200, 200, 205, 207, 209, 211, 213, 216, 221, 225, 236, 242, 249, 255, 258, 260, 263, 267, 278, 294, 297, 307, 308, 310, 314, 323, 332, 334, 343, 346, 348, 356, 370, 377, 382, 389, 402, 410, 415, 428, 431, 451, 456, 463, 483, 487, 487]}, "dispersion_cm-1": {"(ζ, 0, 0)": {"ζ = 0": [-17, 0, 0, 0, 61, 62, 64, 73, 74, 75, 76, 78, 82, 82, 88, 96, 105, 109, 110, 112, 118, 126, 127, 131, 135, 140, 140, 142, 147, 148, 149, 170, 171, 173, 175, 178, 179, 180, 180, 184, 192, 192, 194, 197, 198, 198, 199, 204, 207, 219, 234, 237, 237, 244, 246, 254, 255, 257, 261, 268, 269, 277, 283, 285, 290, 294, 295, 298, 322, 328, 339, 340, 356, 363, 366, 368, 374, 381, 388, 404, 405, 407, 413, 443, 455, 456, 465, 484, 493, 505], "ζ = 1/2*": [-31, 23, 24, 45, 54, 60, 62, 69, 74, 75, 75, 82, 84, 87, 90, 97, 106, 109, 110, 113, 116, 123, 127, 132, 135, 137, 139, 143, 147, 148, 151, 163, 168, 168, 174, 176, 180, 181, 181, 184, 184, 190, 195, 196, 198, 201, 205, 206, 210, 221, 233, 237, 238, 241, 249, 250, 258, 258, 262, 269, 269, 274, 285, 286, 288, 293, 297, 308, 322, 328, 334, 342, 352, 355, 363, 369, 373, 383, 387, 393, 411, 416, 420, 439, 452, 460, 465, 486, 493, 502], "ζ = 1": [-38, 43, 43, 45, 45, 48, 70, 73, 74, 79, 81, 84, 85, 90, 94, 96, 106, 109, 112, 112, 113, 114, 126, 130, 133, 138, 140, 143, 148, 150, 154, 157, 163, 163, 172, 176, 177, 179, 181, 183, 183, 187, 198, 198, 200, 203, 204, 207, 213, 224, 231, 237, 238, 242, 244, 252, 258, 260, 267, 269, 269, 270, 284, 287, 287, 293, 312, 320, 321, 321, 325, 337, 342, 354, 363, 372, 374, 382, 386, 389, 410, 422, 432, 435, 446, 463, 464, 491, 491, 498]}, "(0, ζ, 0)": {"ζ = 0": [-17, 0, 0, 0, 61, 64, 72, 72, 73, 74, 78, 78, 81, 84, 87, 96, 105, 109, 109, 112, 125, 126, 131, 135, 138, 140, 141, 142, 148, 149, 154, 169, 171, 173, 176, 178, 178, 180, 181, 188, 192, 192, 193, 194, 198, 198, 199, 203, 205, 209, 219, 234, 237, 237, 244, 247, 254, 255, 260, 268, 269, 275, 285, 290, 290, 295, 298, 300, 322, 339, 340, 349, 350, 363, 366, 369, 381, 388, 390, 404, 405, 407, 415, 432, 443, 461, 471, 484, 493, 499], "ζ = 1/2*": [48, 54, 56, 63, 65, 68, 68, 69, 72, 80, 82, 87, 87, 91, 96, 107, 108, 110, 118, 121, 122, 125, 126, 132, 138, 139, 141, 142, 147, 152, 159, 160, 162, 167, 170, 175, 179, 182, 184, 189, 195, 196, 197, 199, 202, 205, 207, 208, 210, 213, 217, 220, 227, 235, 239, 251, 255, 256, 261, 263, 265, 281, 296, 298, 305, 305, 313, 313, 319, 330, 336, 346, 348, 352, 352, 366, 377, 380, 393, 397, 414, 424, 426, 426, 446, 457, 466, 484, 484, 488], "ζ = 1": [-38, 43, 43, 45, 45, 48, 70, 73, 74, 79, 81, 84, 85, 90, 94, 96, 106, 109, 112, 112, 113, 114, 126, 130, 133, 138, 140, 143, 148, 150, 154, 157, 163, 163, 172, 176, 177, 179, 181, 183, 183, 187, 198, 198, 200, 203, 204, 207, 213, 224, 231, 237, 238, 242, 244, 252, 258, 260, 267, 269, 269, 270, 284, 287, 287, 293, 312, 320, 321, 321, 325, 337, 342, 354, 363, 372, 374, 382, 386, 389, 410, 422, 432, 435, 446, 463, 464, 491, 491, 498]}, "(0, 0, ζ)": {"ζ = 0": [-17, 0, 0, 0, 61, 62, 68, 73, 74, 75, 77, 78, 79, 82, 91, 96, 105, 109, 110, 112, 118, 125, 126, 131, 135, 140, 141, 142, 148, 149, 149, 170, 170, 171, 173, 177, 178, 180, 180, 184, 192, 192, 193, 194, 197, 198, 199, 203, 209, 218, 234, 237, 237, 244, 246, 254, 254, 257, 261, 266, 268, 276, 283, 290, 290, 295, 298, 308, 326, 328, 339, 340, 349, 363, 366, 368, 374, 381, 388, 391, 405, 407, 407, 443, 455, 460, 473, 484, 493, 499], "ζ = 1/4*": [-13, 25, 29, 45, 59, 62, 64, 67, 68, 74, 75, 78, 87, 87, 92, 98, 101, 107, 108, 111, 116, 122, 127, 128, 133, 138, 143, 146, 148, 151, 154, 159, 166, 170, 172, 176, 178, 180, 183, 185, 186, 188, 192, 195, 196, 203, 204, 207, 210, 222, 236, 237, 238, 240, 249, 250, 253, 254, 261, 267, 269, 275, 283, 287, 292, 295, 300, 309, 317, 328, 335, 340, 360, 363, 369, 372, 374, 379, 387, 394, 405, 407, 409, 438, 455, 462, 468, 483, 493, 499], "ζ = 1/2": [14, 44, 50, 52, 56, 57, 60, 66, 66, 73, 76, 83, 88, 90, 91, 95, 98, 103, 109, 112, 113, 120, 124, 127, 131, 142, 145, 146, 147, 153, 156, 161, 161, 164, 170, 171, 177, 183, 184, 184, 186, 189, 192, 196, 197, 198, 208, 209, 216, 228, 234, 238, 239, 242, 248, 249, 250, 253, 261, 270, 271, 274, 281, 283, 295, 295, 297, 311, 321, 326, 328, 338, 363, 371, 372, 373, 376, 379, 387, 395, 397, 407, 409, 446, 455, 455, 470, 479, 494, 499]}}, "density_of_states": {"bin_width_cm-1": 40, "percent_of_modes": [1, 10, 11, 12, 14, 10, 9, 7, 7, 7, 4, 4, 3], "percent_imaginary": 0.2}, "mean_frequency_cm-1": null, "zero_point_energy_meV_per_atom": null, "vibrational_entropy_J_per_K_mol_atoms": null, "isochoric_heat_capacity_J_per_K_mol_atoms": null}, "structure": {"cell": {"a": 18.675, "b": 5.997, "c": 7.841, "beta": 111.48}, "sites": [["Ba", "4i", 0.1151, 0, 0.7206], ["Ba", "4i", 0.2197, 0, 0.314], ["Zn", "4g", 0, 0.2426, 0], ["Zn", "4i", 0.3238, 0, 0.9789], ["Zn", "4i", 0.4258, 0, 0.5468], ["F", "4e", 0.25, 0.25, 0], ["F", "4h", 0, 0.2754, 0.5], ["F", "4i", 0.0153, 0, 0.1868], ["F", "4i", 0.2628, 0, 0.7145], ["F", "4i", 0.3653, 0, 0.253], ["F", "4i", 0.4802, 0, 0.8188], ["F", "8j", 0.1123, 0.2365, 0.0314], ["F", "8j", 0.1495, 0.2597, 0.4751]], "relaxed_in": "r²SCAN", "starting_structure": "a calculated one from the Materials Project"}, "ground_state": {"method": "r²SCAN", "program": "our DFT code", "energy_above_hull_meV_per_atom": 0, "magnetic_order": "none"}, "notes_on_the_results": {"notes": ["There are imaginary modes at 2 of the 6 wavevectors that were calculated. The lowest calculated mode is 38i cm⁻¹ at the zone-boundary point q = (1, 0, 0). It has 79% of its kinetic energy on F and 18% on Ba. F moves furthest. So the crystal would distort at 0 K, unless zero-point motion prevents it. Heat can make such a structure stable, which harmonic phonons can't show.", "The sums over the modes don't count as values, since they need every mode to be real. With every imaginary mode, which is 0.2% of all, taken as a real one of the same size, the sums over the zone give a mean frequency of 225 cm⁻¹, a zero-point energy of 41.9 meV per atom, and at 298 K an entropy of 28.7 and a heat capacity of 22.2 J/(K·mol of atoms)."]}, "run_times": {"this_property": ["Our DFT code, r²SCAN single point, 234 runs: from 12 s (30 atoms, 48 k-points) to 1.8 min (60 atoms, 24 k-points) on 16 vCPUs, summing to 1.8 h.", "Our DFT code, r²SCAN DFPT permittivity and Born charges with their ground state (30 atoms, 24 k-points, further k-points of its own for the field's response): 19 s on 16 vCPUs (AMD EPYC).", "phonopy, phonon spectrum and thermal properties from given force constants (30 atoms): 17 s on 4 vCPUs (AMD EPYC).", "phonopy, phonon density of states from given force constants (30 atoms): 8 s on 4 vCPUs (AMD EPYC).", "phonopy, phonon dispersion from given force constants (30 atoms): 2 s on 4 vCPUs (AMD EPYC).", "Together these used 28 vCPU-hours."]}}